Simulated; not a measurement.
{"formula": "YSc2Rh", "space_group": "Immm", "property": "electric field gradients and quadrupole couplings", "method": {"name": "r²SCAN", "program": "dft", "known_error": "In our tests on 74 crystals, 83 quadrupole couplings of various elements lay typically 10% from the measured ones, and within 25% four times in five, though small ones can be far off."}, "notes": ["The gradients are for atoms at rest. Vzz is the tensor's principal value of largest size. A coupling is the size of eQVzz/h, for the isotope's tabulated quadrupole moment Q (Stone, IAEA, INDC(NDS)-0833, 2021)."], "caution": "Some of these results are doubtful; see the notes after them.", "structure": {"cell": {"a": 3.432, "b": 5.073, "c": 10.337}, "sites": [["Y", "2a", 0, 0, 0], ["Sc", "4j", 0.5, 0, 0.2995], ["Rh", "2c", 0.5, 0.5, 0]], "relaxed_in": "r²SCAN", "starting_structure": "a calculated one from the Alexandria database"}, "values": {"sites": {"Y": {"Vzz_1e21_V_per_m2": -5.58, "asymmetry": 0.27}, "Sc": {"Vzz_1e21_V_per_m2": 3.31, "asymmetry": 0.46, "Vzz_axis": "along b", "isotope": "45Sc", "quadrupole_coupling_size_MHz": 17.6, "highest_NQR_line_MHz": 3.69}, "Rh": {"Vzz_1e21_V_per_m2": -9.14, "asymmetry": 0.38}}}, "ground_state": {"method": "r²SCAN", "program": "dft", "energy_above_hull_meV_per_atom": 61, "magnetic_order": "none"}, "notes_on_the_results": {"notes": ["At Y and Rh, a coarser mesh of k-points may change the gradient by up to a quarter, or by 0.04 × 10²¹ V/m² where it is small.", "The remaining notes are on the crystal's structure and ground state.", "Another structure of this formula, one from Alexandria in space group Pnma, lies 38 meV per atom below the crystal."]}, "run_times": {"this_property": ["r²SCAN single point with electric field gradients, 2 runs (4 atoms): 24 s (4,608 k-points) and 27 s (11,664 k-points) on 16 vCPUs (Intel Xeon)."]}}